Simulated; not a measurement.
{"property": "XPS core-level shifts at a defect", "host": "zinc-blende GaAs", "formula": "GaAs", "space_group": "F-43m", "defect": "B on a site of Ga next to an interstitial H", "symbol": "B_Ga–H_i(-1)", "charge": -1, "series": ["Core-level shifts of B in zinc-blende GaAs", "Core-level shifts of the host's atoms around a guest on a site of Ga next to an interstitial H in zinc-blende GaAs"], "method": "Every value is calculated by DFT, and not measured, in the plane-wave PAW program VASP 6.6.1. The cell has 216 sites, on a lattice from r²SCAN in our DFT code, with one mean-value k-point, a cutoff of 410 eV, a finer grid for the density than usual and the PAW files As_GW, B_GW, Ga_GW and H. The start is the lowest state of this charge in an earlier search of many sites, shapes and spins, in r²SCAN and HSE06. Its relaxation is in the meta-GGA r²SCAN, as a closed shell. That state's bonds, charges and core levels are used to choose at most three atoms, within 5.5 Å of the defect. On that structure, r²SCAN, the screened hybrid HSE06 and the GGA PBEsol give each one's binding energy as the difference of two total energies (ΔSCF), without and with a whole core hole. Its electron leaves the cell, the valence electrons relax, and the atoms and the other core electrons are held. The hole has no spin, and there is no spin–orbit coupling. Such an energy holds a constant of the PAW file, so only its shift is given, from a reference in the same supercell. Our own code aligns each cell with the perfect one by its far atoms' core levels, and takes out the potential of a charged defect's images, as Kumagai and Oba's point charges (Phys. Rev. B 89, 195205) in the crystal's calculated static permittivity. Bader charges are from critic2, with the smooth valence density summed in the whole density's basins, so they can differ from all-electron ones. The warm-ups start from neutral atoms' density, which in a charged cell draws a harmless warning from VASP's mixer (BRMIX).", "definitions": "A positive shift is to a higher binding energy. It's that between two peaks of one sample, with one Fermi level, in the limit of few defects. A defect that moves the Fermi level also moves all the peaks together, which isn't counted. A charged defect's own potential is counted, with no screening by free carriers or by a nearby defect of the other sign. The initial-state part is from the Kohn–Sham core level in the ground state, and the screening part is the rest, which is negative where the electrons screen the hole better than at the reference. The final state is the one that an SCF with a closed shell reached, and there are no satellites, widths or intensities. Few atoms lie beside a dilute defect, so a shift doesn't show that its peak could be seen. A small v is a vacancy.", "lab_check": "This method missed its lab check, whose mark was a mean miss of 25%. On 36 shifts of a host's atom with one or two known bonds changed, r²SCAN's mean miss was 0.63 eV, or 56% of the measured shifts' mean size (59% in HSE06 and 52% in PBEsol). Of the 34 that were measured at 0.3 eV or more, it gave 33 the right sign and 1 almost no shift, but it gave the smaller shift of Si–H in silicon the wrong sign. All are lines of O, C, Si, Ge or As, so no metal's line was checked, and none was measured at a lone defect in a bulk crystal. They are of the same bond at a surface, at an interface or in a film, where its strain, screening and charge differ. Our shift was too large in 13 of the 14 where our defect was charged (mostly O–H), and too small in 15 of the 22 where it was neutral. On 6 shifts between two forms of a guest, mostly in heavily doped or implanted samples, r²SCAN's mean miss was 2.55 eV (89%), with every sign right. Most of that miss is from two shifts in SiO₂ between forms of opposite charge, which it made about 2.5 times too large.", "known_error": "In our tests in r²SCAN, a cell about twice as large moved 35 shifts at 16 charged defects by a mean 0.02 eV (1.5% of their mean size) and at most 0.08, and 12 shifts at 6 neutral ones by a mean 0.04 eV (6%) and at most 0.15, at a deep defect in silicon. A cutoff of 600 eV with harder PAW files for the light elements moved 20 shifts by a mean 0.01 eV (0.7%). Like atoms' core levels in the perfect cells differ by up to 0.04 eV, and mostly by under 0.01, so a shift of under 0.1 eV means little. Searching 61 defects again, with three times the random moves, found a lower state at 7 of their 183 stable charges (4%).", "notes": ["H has no core level.", "With one k-point, atoms that should be alike beside a deep defect in silicon can differ in their places and shifts, and the most shifted of them is the one given. This host's narrow gap probably gives it the same error.", "In our test on one pair of gas molecules, the frozen core of this PAW file for B made the B 1s shift 7% larger than all-electron ΔSCF's in PySCF.", "This PAW file for As freezes the shallow 3d shell that holds the hole, which can put its shifts off, above all beside O or F. "], "lines": [{"line": "B 1s", "atom": "B1", "which": "the defect's own B", "neighbours_in_r²SCAN": "1 H at 1.20 Å and 3 As at 2.13 Å", "Bader_charge_in_r²SCAN_e": 0.78, "against": "the line of B_Ga(0) in the same crystal", "shift_eV": {"r²SCAN": -1.23, "HSE06": -1.28, "PBEsol": -1.2}, "agreement_between_methods": "The three methods agree on the sign. They span 0.08 eV, or 6% of their mean size.", "parts_in_r²SCAN_eV": {"initial_state": -1.45, "screening": 0.22}, "alignment_and_images_included_in_r²SCAN_eV": -0.17, "reference_sites_in_r²SCAN": [{"neighbours": "4 As at 2.17 Å", "Bader_charge_e": 0.25}]}, {"line": "As 3d", "atom": "As5", "which": "the As whose bonds the defect changes most, or one of several such, which is on or near a site of its own, 2.1 Å from the nearest part of the defect", "neighbours_in_r²SCAN": "1 B at 2.13 Å and 3 Ga at 2.45 to 2.48 Å", "Bader_charge_in_r²SCAN_e": -0.55, "against": "the line of As in the perfect crystal", "shift_eV": {"r²SCAN": -0.15, "HSE06": -0.15, "PBEsol": -0.14}, "agreement_between_methods": "The three methods agree on the sign. They span 0.01 eV, or 7% of their mean size.", "parts_in_r²SCAN_eV": {"initial_state": -0.16, "screening": 0.01}, "alignment_and_images_included_in_r²SCAN_eV": -0.19, "reference_sites_in_r²SCAN": [{"neighbours": "4 Ga at 2.45 Å", "Bader_charge_e": -0.67}]}, {"line": "As 3d", "atom": "As6", "which": "of the As at and around the defect, the one with the largest initial-state shift, which is on or near a site of its own, 2.2 Å from the nearest part of the defect", "neighbours_in_r²SCAN": "3 Ga at 2.41 to 2.42 Å", "Bader_charge_in_r²SCAN_e": -0.58, "against": "the line of As in the perfect crystal", "shift_eV": {"r²SCAN": -0.93, "HSE06": -0.94, "PBEsol": -0.84}, "agreement_between_methods": "The three methods agree on the sign. They span 0.10 eV, or 11% of their mean size.", "parts_in_r²SCAN_eV": {"initial_state": -0.94, "screening": 0.01}, "alignment_and_images_included_in_r²SCAN_eV": -0.19, "reference_sites_in_r²SCAN": [{"neighbours": "4 Ga at 2.45 Å", "Bader_charge_e": -0.67}]}], "structure_in_r²SCAN": {"shape": "One B lies between the sites, with 1 H at 1.20 Å and 3 As at 2.13 Å. One H lies between the sites, with 1 B at 1.20 Å, 3 Ga at 2.54 to 2.55 Å and 6 As at 2.57 to 2.94 Å. A 4-fold site of Ga is empty, 1.07 Å from the B and 2.28 Å from the H. Those two atoms are 1.20 Å apart.", "largest_force_eV_per_Å": 0.03, "triplet_above_the_closed_shell_at_this_structure_and_k_point_eV": 1.47, "nearest_and_most_shifted_atoms": {"columns": "atom, x, y and z (Å from the defect's middle), Bader charge (e), and initial-state shift (eV; As 3d, B 1s and Ga 2p) from its own site in the perfect crystal, or for one of the defect's own atoms from its reference. The initial-state shifts of Ga are rough here, with the d shell frozen, which has moved them by up to 0.6 eV, or more than their size", "rows": ["B1 0.026 0.023 0.026 +0.78 -1.45", "H2 -0.670 -0.670 -0.670 -0.66 –", "As3 1.896 -0.694 -0.699 -0.54 -0.15", "As4 -0.699 -0.694 1.896 -0.54 -0.15", "As5 -0.688 1.901 -0.689 -0.55 -0.16", "As6 1.939 1.947 1.939 -0.58 -0.94", "Ga7 -2.195 0.681 -2.195 +0.67 -0.32", "Ga8 -2.200 -2.197 0.675 +0.67 -0.33", "Ga9 0.675 -2.197 -2.200 +0.67 -0.33", "As10 -0.781 -3.604 -0.781 -0.67 -0.24", "As11 -3.606 -0.777 -0.781 -0.67 -0.24", "As12 -0.781 -0.777 -3.607 -0.67 -0.24", "Ga13 -2.112 3.409 0.670 +0.67 -0.11", "Ga14 0.670 3.409 -2.112 +0.67 -0.11", "Ga15 3.407 0.672 -2.112 +0.67 -0.11", "Ga16 3.407 -2.111 0.666 +0.66 -0.11", "Ga17 3.430 0.770 3.430 +0.64 -0.44", "Ga18 0.766 3.435 3.432 +0.64 -0.45", "Ga19 3.433 3.435 0.765 +0.64 -0.45", "As20 2.081 -0.733 4.866 -0.67 -0.25"]}, "references": {"B_Ga(0)": "One B lies on a 4-fold site of Ga, with 4 As at 2.17 Å."}, "primitive_cell_Å": ["2.8340 -2.8341 0.0000", "-2.8340 0.0000 -2.8340", "2.8340 2.8341 0.0000"], "supercell_matrix": [[3, 6, 3], [3, 0, 3], [3, 0, -3]], "nearest_image_Å": 17}, "run_times": ["r²SCAN relaxation in VASP, with core levels and a triplet's single point, 2 runs (216 to 217 atoms): 890 to 1,408 s each on 16 vCPUs (AMD EPYC).", "r²SCAN relaxation of the perfect cell in VASP, with core levels (216 atoms): 655 s on 16 vCPUs (AMD EPYC).", "r²SCAN single point in VASP, and its Bader charges in critic2, 3 runs (216 to 217 atoms): 948 to 1,061 s each on 16 vCPUs (AMD EPYC, Intel Xeon).", "r²SCAN single points without a core hole and with each, in VASP, from a semilocal warm-up, 3 runs (216 to 217 atoms): 1,392 to 1,416 s each on 16 vCPUs (AMD EPYC).", "HSE06 single point without a core hole, in VASP, from a semilocal warm-up, 3 runs (216 to 217 atoms): 1,531 to 2,735 s each on 16 vCPUs (AMD EPYC).", "HSE06 single point with a core hole, in VASP, from a semilocal warm-up, 5 runs (216 to 217 atoms): 1,723 to 2,386 s each on 16 vCPUs (AMD EPYC, Intel Xeon).", "PBEsol single points without a core hole and with each, in VASP, from a semilocal warm-up, 3 runs (216 to 217 atoms): 333 to 1,221 s each on 16 vCPUs (AMD EPYC).", "PBEsol single point without a core hole, in VASP, from a semilocal warm-up (216 atoms): 140 s on 16 vCPUs (Intel Xeon)."]}